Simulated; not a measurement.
{"what": "Decomposition of AlH2(CH3) in the gas", "formula": "AlCH5", "about": "The first step by which one uncharged molecule falls into two, in the gas, which competes with atomic layer deposition. Routes of several steps, chains of radicals, reactions between molecules and those on surfaces weren't searched, and any of them can be far faster. The molecule is a precursor, a co-reactant or a possible by-product of a cycle that deposits a conductor, and may never have been made. Formulas show which atoms are joined, and no multiple bonds.", "method": {"program": "The DFT code, in Gaussian basis sets, with all electrons and scalar relativity (X2C), but for the values that are marked as in plane waves.", "search": "The learned potential OrbMol-v2 searched each species' shapes, conformers and spins. It also ranked the breaking of every bond outside a ring, and the usual eliminations, in which an atom or group moves through a ring of up to six to another that then leaves. It sought the saddles of up to six with low products. DFT followed the loss of each ligand from a metal, and what the potential found likeliest of the rest. Retro-ene steps, those that break two bonds of a ring, and most within one alkyl group weren't searched.", "structures": "The lowest few forms of each low spin, and the saddles, were relaxed in PBE0-D3(BJ), which also gave the harmonic vibrations. That used x2c-TZVPPall on C and H, and the energies' basis on other atoms.", "energies": "Single points on those structures, each with a search for lower electronic states, in x2c-TZVPPall (quadruple zeta from K on) with added diffuse functions, and with no counterpoise correction. Open shells are unrestricted, and so is a singlet where that lowers it. Each species has the spin that is lowest in ωB97M-V, which is the main method, and a saddle has the molecule's. ωB97M(2) is a double hybrid, which can fail badly for a partly filled d shell.", "CCSD(T)": "On restricted Hartree–Fock orbitals, in x2c-TZVPPall, plus MP2's change on going to x2c-QZVPPall with added diffuse functions. Hf to Hg instead have cc-pwCVTZ-PP and cc-pwCVQZ-PP, with core potentials. The valence is correlated, with any shells just under it. It isn't extrapolated to a complete basis.", "plane_waves": "Four functionals that are used on metals' surfaces are shown for comparison, and enter no rate. They are PAW single points on the same structures and spins, with 10 Å or more between periodic images, and cutoffs centred on 510 or 570 eV. RPBE has no dispersion, and optB88-vdW is close kin to rev-vdW-DF2, so their agreement shows little.", "thermal_terms": "An ideal gas of rigid rotors with unscaled harmonic vibrations, in one conformer. The entropy of modes under about 100 cm⁻¹ is damped by Grimme's formula. All the methods share these terms, and the spin–orbit shift.", "charges_and_bond_orders": "Intrinsic charges come from the DFT code's own form of intrinsic atomic orbitals, and bond orders are Wiberg–Mayer indices in similar orbitals.", "rates": "A channel with a saddle has transition-state theory's rate, with no tunnelling. One without is a rough ceiling, as no path was calculated: the equilibrium constant, times the rate at which its products would rejoin at every collision of hard spheres 5 Å across. That ceiling and kT/h cap every channel. A barrier to rejoining, a change of spin or the need to line up can make the real rate lower by powers of ten. Each is then slowed to 100 Pa of N2 by Lindemann and Hinshelwood's formula, with strong collisions and harmonic states. They're forward rates alone, and an error of 10 kJ/mol changes one 8-fold at 300 °C. The shared entropies' error can be tenfold too, and isn't in the spread."}, "check_against_measurements": "A check on 9 measured activation energies (of β-hydride elimination from alkyls of B, Al and Ga, and of the decay of SiH4, Si2H6 and GeH4) missed its marks, as only 5 gave a saddle in PBE0. With ωB97M-V added for such saddles, 9 of the same cases give one, and ωB97M-V is off by a mean of 10 kJ/mol (6.3%), and most on Si2H6, whose saddle lies under its products. Its changes between like molecules are 83% off, and too few are clear for a verdict. On 36 measured main-group bond enthalpies (nearly all to H, halogens or alkyls, and none of them to Ga or In), ωB97M-V is off by a mean of 10 kJ/mol (3.1%), and passes the marks that were set beforehand. Against 5 measured rates of silanes' and aluminium alkyls' eliminations at high pressure, the rates were off by a mean factor of 18.1 in ωB97M-V, 19.8 in PBE0-D3(BJ) and 86.0 in r²SCAN-D4. As free-energy barriers, in ωB97M-V, 8 differences between them of over 0.2 eV (0.68 on average) were 29% off, and 100% had the right sign. So ωB97M-V missed our pass mark (tenfold, with differences under 50% off and 85% right in sign). No transition metal's rate was checked, nor the slowing at low pressure.", "searched": {"starts_of_the_molecule": 28, "channels_ranked_by_the_learned_potential": 6, "saddles_sought": 3, "saddles_that_it_found": 3}, "channels": [{"reaction": "AlH2(CH3) → Al(CH3) + H2", "how": "H and H join and leave the same Al", "products_less_the_molecule": {"enthalpy_at_298_K_kJ_per_mol": {"ωB97M-V": 113.1, "PBE0-D3(BJ)": 119.5, "r²SCAN-D4": 129.2, "ωB97M(2)": 114.7, "CCSD(T)": 112.1}, "agreement": "They agree on its sign, and span 17 kJ/mol, or 15% of ωB97M-V's.", "the_same_in_plane_waves": {"rev-vdW-DF2": 103.3, "r²SCAN+rVV10": 129.4, "optB88-vdW": 105.7, "RPBE": 99.3}, "PBE0-D3(BJ)_entropy_at_298_K_and_1_bar_J_per_mol_K": 96}, "saddle": {"notes": "It's the lowest of 24 tries with the learned potential, refined in PBE0-D3(BJ). It was followed downhill to both sides in PBE0-D3(BJ).", "over_the_molecule": {"enthalpy_at_298_K_kJ_per_mol": {"ωB97M-V": 285.6, "PBE0-D3(BJ)": 267.1, "r²SCAN-D4": 262.5, "ωB97M(2)": 295.4, "CCSD(T)": 279.4}, "agreement": "They agree on its sign, and span 33 kJ/mol, or 11% of ωB97M-V's.", "the_same_in_plane_waves": {"rev-vdW-DF2": 245.9, "r²SCAN+rVV10": 262.1, "optB88-vdW": 251.7, "RPBE": 246.1}, "PBE0-D3(BJ)_entropy_at_298_K_and_1_bar_J_per_mol_K": -9}, "in_PBE0-D3(BJ)": {"imaginary_wavenumber_cm⁻¹": 1323, "breaking": [{"bond": "Al–H", "length_Å": 1.815, "PBE0_order": 0.79}, {"bond": "Al–H", "length_Å": 1.586, "PBE0_order": 0.78}], "forming": [{"bond": "H–H", "length_Å": 1.347, "PBE0_order": 0.17}], "atoms_Å": "Al 0.000 0.000 0.000; C 1.763 -0.397 0.774; H 1.925 0.228 1.654; H 2.560 -0.218 0.054; H 1.798 -1.437 1.100; H -1.531 -0.025 0.414; H -0.888 -0.451 1.517"}}, "forward_rate_at_300_°C": {"log10_per_s_in_100_Pa_of_N2": {"ωB97M-V": -13.3, "PBE0-D3(BJ)": -11.6, "r²SCAN-D4": -11.2, "ωB97M(2)": -14.2, "CCSD(T)": -12.7}, "in_ωB97M-V": {"at_high_pressure": {"log10_per_s": -13.3, "Arrhenius_energy_kJ_per_mol": 292, "log10_of_the_prefactor_per_s": 13.3}, "log10_of_the_share_of_10_Pa_of_this_reactant_that_this_step_alone_would_split_at_equilibrium": -0.6}}}, {"reaction": "AlH2(CH3) → AlH(CH2) + H2", "how": "H moves from C to H through a ring of 4 atoms, and the bond between that H and Al breaks", "products_less_the_molecule": {"enthalpy_at_298_K_kJ_per_mol": {"ωB97M-V": 276.8, "PBE0-D3(BJ)": 280.0, "r²SCAN-D4": 271.4, "ωB97M(2)": 277.1, "CCSD(T)": 268.1}, "agreement": "They agree on its sign, and span 12 kJ/mol, or 4% of ωB97M-V's.", "the_same_in_plane_waves": {"rev-vdW-DF2": 250.8, "r²SCAN+rVV10": 272.2, "optB88-vdW": 252.0, "RPBE": 247.0}, "PBE0-D3(BJ)_entropy_at_298_K_and_1_bar_J_per_mol_K": 109}, "saddle": {"notes": "It's the lowest of 16 tries with the learned potential, refined in PBE0-D3(BJ). It was followed downhill to both sides in PBE0-D3(BJ).", "over_the_molecule": {"enthalpy_at_298_K_kJ_per_mol": {"ωB97M-V": 296.2, "PBE0-D3(BJ)": 282.1, "r²SCAN-D4": 271.2, "ωB97M(2)": 297.7, "CCSD(T)": 286.9}, "agreement": "They agree on its sign, and span 26 kJ/mol, or 9% of ωB97M-V's.", "the_same_in_plane_waves": {"rev-vdW-DF2": 257.2, "r²SCAN+rVV10": 270.5, "optB88-vdW": 262.0, "RPBE": 261.0}, "PBE0-D3(BJ)_entropy_at_298_K_and_1_bar_J_per_mol_K": -12}, "in_PBE0-D3(BJ)": {"imaginary_wavenumber_cm⁻¹": 861, "breaking": [{"bond": "C–H", "length_Å": 1.763, "PBE0_order": 0.24}, {"bond": "Al–H", "length_Å": 1.786, "PBE0_order": 0.36}], "forming": [{"bond": "H–H", "length_Å": 0.933, "PBE0_order": 0.48}], "atoms_Å": "Al 0.000 0.000 0.000; C 1.586 0.145 0.913; H 1.836 0.797 1.748; H 1.530 -0.056 -0.838; H 2.287 -0.687 0.834; H -1.239 0.822 -0.525; H 0.992 -0.624 -1.347"}}, "forward_rate_at_300_°C": {"log10_per_s_in_100_Pa_of_N2": {"ωB97M-V": -14.5, "PBE0-D3(BJ)": -13.2, "r²SCAN-D4": -12.2, "ωB97M(2)": -14.6, "CCSD(T)": -13.6}, "in_ωB97M-V": {"at_high_pressure": {"log10_per_s": -14.5, "Arrhenius_energy_kJ_per_mol": 302, "log10_of_the_prefactor_per_s": 13.1}, "log10_of_the_share_of_10_Pa_of_this_reactant_that_this_step_alone_would_split_at_equilibrium": -7.7}}}, {"reaction": "AlH2(CH3) → AlH2 + CH3", "how": "a ligand leaves the metal", "products_less_the_molecule": {"enthalpy_at_298_K_kJ_per_mol": {"ωB97M-V": 354.3, "PBE0-D3(BJ)": 331.4, "r²SCAN-D4": 318.8, "ωB97M(2)": 350.1, "CCSD(T)": 341.9}, "agreement": "They agree on its sign, and span 35 kJ/mol, or 10% of ωB97M-V's.", "the_same_in_plane_waves": {"rev-vdW-DF2": 328.8, "r²SCAN+rVV10": 319.1, "optB88-vdW": 325.6, "RPBE": 308.8}, "PBE0-D3(BJ)_entropy_at_298_K_and_1_bar_J_per_mol_K": 134}, "ceiling_on_the_forward_rate_at_300_°C": {"log10_per_s_in_100_Pa_of_N2": {"ωB97M-V": -15.5, "PBE0-D3(BJ)": -13.6, "r²SCAN-D4": -12.7, "ωB97M(2)": -15.2, "CCSD(T)": -14.5}, "in_ωB97M-V": {"at_high_pressure": {"log10_per_s": -15.1, "Arrhenius_energy_kJ_per_mol": 354, "log10_of_the_prefactor_per_s": 17.2}, "log10_of_the_share_of_10_Pa_of_this_reactant_that_this_step_alone_would_split_at_equilibrium": -10.6}}}, {"reaction": "AlH2(CH3) → AlH + CH4", "how": "C and H join and leave the same Al", "products_less_the_molecule": {"enthalpy_at_298_K_kJ_per_mol": {"ωB97M-V": 107.8, "PBE0-D3(BJ)": 115.6, "r²SCAN-D4": 130.0, "ωB97M(2)": 107.8, "CCSD(T)": 106.0}, "agreement": "They agree on its sign, and span 24 kJ/mol, or 22% of ωB97M-V's.", "the_same_in_plane_waves": {"rev-vdW-DF2": 103.7, "r²SCAN+rVV10": 130.7, "optB88-vdW": 105.4, "RPBE": 95.3}, "PBE0-D3(BJ)_entropy_at_298_K_and_1_bar_J_per_mol_K": 99}, "saddle": {"notes": "It's the lowest of 16 tries with the learned potential, refined in PBE0-D3(BJ). It was followed downhill to both sides in PBE0-D3(BJ).", "over_the_molecule": {"enthalpy_at_298_K_kJ_per_mol": {"ωB97M-V": 312.1, "PBE0-D3(BJ)": 292.1, "r²SCAN-D4": 286.0, "ωB97M(2)": 318.7, "CCSD(T)": 304.4}, "agreement": "They agree on its sign, and span 33 kJ/mol, or 10% of ωB97M-V's.", "the_same_in_plane_waves": {"rev-vdW-DF2": 267.7, "r²SCAN+rVV10": 286.1, "optB88-vdW": 273.0, "RPBE": 267.9}, "PBE0-D3(BJ)_entropy_at_298_K_and_1_bar_J_per_mol_K": -2}, "in_PBE0-D3(BJ)": {"imaginary_wavenumber_cm⁻¹": 1316, "breaking": [{"bond": "Al–C", "length_Å": 2.245, "PBE0_order": 0.78}, {"bond": "Al–H", "length_Å": 1.576, "PBE0_order": 0.77}], "forming": [{"bond": "C–H", "length_Å": 1.718, "PBE0_order": 0.2}], "atoms_Å": "Al 0.000 0.000 0.000; C 1.609 -0.142 1.559; H 1.589 0.361 2.525; H 2.480 0.199 0.992; H 1.653 -1.223 1.716; H 0.100 0.668 1.424; H 0.801 -0.958 -0.966"}}, "forward_rate_at_300_°C": {"log10_per_s_in_100_Pa_of_N2": {"ωB97M-V": -15.4, "PBE0-D3(BJ)": -13.6, "r²SCAN-D4": -13.0, "ωB97M(2)": -16.0, "CCSD(T)": -14.7}, "in_ωB97M-V": {"at_high_pressure": {"log10_per_s": -15.4, "Arrhenius_energy_kJ_per_mol": 318, "log10_of_the_prefactor_per_s": 13.6}, "log10_of_the_share_of_10_Pa_of_this_reactant_that_this_step_alone_would_split_at_equilibrium": -0.4}}}, {"reaction": "AlH2(CH3) → AlH(CH3) + H", "how": "a ligand leaves the metal", "products_less_the_molecule": {"enthalpy_at_298_K_kJ_per_mol": {"ωB97M-V": 361.4, "PBE0-D3(BJ)": 334.2, "r²SCAN-D4": 338.2, "ωB97M(2)": 357.4, "CCSD(T)": 356.1}, "agreement": "They agree on its sign, and span 27 kJ/mol, or 8% of ωB97M-V's.", "the_same_in_plane_waves": {"rev-vdW-DF2": 345.0, "r²SCAN+rVV10": 337.7, "optB88-vdW": 345.7, "RPBE": 324.7}, "PBE0-D3(BJ)_entropy_at_298_K_and_1_bar_J_per_mol_K": 110}, "ceiling_on_the_forward_rate_at_300_°C": {"log10_per_s_in_100_Pa_of_N2": {"ωB97M-V": -16.6, "PBE0-D3(BJ)": -14.2, "r²SCAN-D4": -14.6, "ωB97M(2)": -16.2, "CCSD(T)": -16.1}, "in_ωB97M-V": {"at_high_pressure": {"log10_per_s": -16.5, "Arrhenius_energy_kJ_per_mol": 363, "log10_of_the_prefactor_per_s": 16.6}, "log10_of_the_share_of_10_Pa_of_this_reactant_that_this_step_alone_would_split_at_equilibrium": -11.5}}}], "these_channels_together": {"conditions": "10 Pa of the vapour in 100 Pa of N2. In ωB97M-V at 300 °C the fastest is AlH2(CH3) → Al(CH3) + H2, which has the rate of its saddle. It's for single molecules, with no oligomer counted.", "fastest_of_them_at_300_°C": "the same in every method", "log10_of_the_forward_rate_per_s": {"100 °C": {"ωB97M-V": -27.5, "PBE0-D3(BJ)": -24.9, "r²SCAN-D4": -24.3, "ωB97M(2)": -28.7, "CCSD(T)": -26.6}, "200 °C": {"ωB97M-V": -18.9, "PBE0-D3(BJ)": -16.9, "r²SCAN-D4": -16.3, "ωB97M(2)": -19.8, "CCSD(T)": -18.2}, "300 °C": {"ωB97M-V": -13.3, "PBE0-D3(BJ)": -11.6, "r²SCAN-D4": -11.1, "ωB97M(2)": -14.0, "CCSD(T)": -12.7}, "400 °C": {"ωB97M-V": -9.3, "PBE0-D3(BJ)": -7.9, "r²SCAN-D4": -7.5, "ωB97M(2)": -9.9, "CCSD(T)": -8.8}}, "spread_across_methods_in_powers_of_ten": {"100 °C": 4.5, "200 °C": 3.5, "300 °C": 2.9, "400 °C": 2.4}, "°C_at_which_the_forward_rate_reaches_0.01_per_s": {"ωB97M-V": 710, "PBE0-D3(BJ)": 650, "r²SCAN-D4": 635, "ωB97M(2)": 730, "CCSD(T)": 690}, "°C_at_which_AlH2(CH3) → Al(CH3) + H2_alone_would_split_1%_of_10_Pa_of_its_reactant_at_equilibrium": {"ωB97M-V": 175, "PBE0-D3(BJ)": 200, "r²SCAN-D4": 240, "ωB97M(2)": 185, "CCSD(T)": 175}}, "species": [{"species": "AlH2(CH3)", "spin_in_ωB97M-V": "singlet", "in_PBE0-D3(BJ)": {"ligands": [{"ligand": "CH3", "count": 1, "distances_Å": {"Al–C": [1.95]}, "summed_bond_order": 0.86, "intrinsic_charge_e": -0.38}, {"ligand": "H", "count": 2, "distances_Å": {"Al–H": [1.589]}, "summed_bond_order": 0.91, "intrinsic_charge_e": -0.24}], "centre's_charge_e": {"intrinsic": 0.86, "Bader": 2.25}, "dipole_moment_D": 0.75, "highest_filled_level_eV": -8.09, "orbital_gap_eV": 6.76, "zero_point_energy_kJ_per_mol": 125.2, "entropy_at_298_K_J_per_mol_K": 275, "atoms_Å": "Al 0.000 0.000 0.000; C 1.526 -0.156 1.204; H 1.599 0.713 1.865; H 2.477 -0.270 0.682; H 1.400 -1.026 1.859; H -1.432 0.369 0.581; H 0.150 -0.248 -1.562"}}, {"species": "AlH2", "spin_in_ωB97M-V": "doublet", "in_PBE0-D3(BJ)": {"ligands": [{"ligand": "H", "count": 2, "distances_Å": {"Al–H": [1.601]}, "summed_bond_order": 0.94, "intrinsic_charge_e": -0.22}], "centre's_charge_e": {"intrinsic": 0.43, "Bader": 1.45}, "atoms_Å": "Al 0.000 0.000 0.000; H 0.896 1.289 0.314; H -1.083 0.102 -1.176"}}, {"species": "CH3", "spin_in_ωB97M-V": "doublet", "in_PBE0-D3(BJ)": {"bond_lengths_Å": {"C–H": [1.08]}, "atoms_Å": "C 0.000 0.000 0.000; H 0.208 0.568 0.894; H -0.318 -1.029 0.076; H 0.110 0.460 -0.970"}}, {"species": "AlH(CH3)", "spin_in_ωB97M-V": "doublet", "in_PBE0-D3(BJ)": {"ligands": [{"ligand": "CH3", "count": 1, "distances_Å": {"Al–C": [1.964]}, "summed_bond_order": 0.89, "intrinsic_charge_e": -0.37}, {"ligand": "H", "count": 1, "distances_Å": {"Al–H": [1.608]}, "summed_bond_order": 0.92, "intrinsic_charge_e": -0.23}], "centre's_charge_e": {"intrinsic": 0.59, "Bader": 1.47}, "atoms_Å": "Al 0.000 0.000 0.000; C 0.299 -1.139 1.571; H 1.376 -1.280 1.717; H -0.171 -2.120 1.511; H -0.079 -0.630 2.465; H 0.662 1.466 0.005"}}, {"species": "H", "spin_in_ωB97M-V": "doublet"}, {"species": "Al(CH3)", "spin_in_ωB97M-V": "singlet", "in_PBE0-D3(BJ)": {"ligands": [{"ligand": "CH3", "count": 1, "distances_Å": {"Al–C": [1.987]}, "summed_bond_order": 0.87, "intrinsic_charge_e": -0.43}], "centre's_charge_e": {"intrinsic": 0.43, "Bader": 0.8}, "atoms_Å": "Al 0.000 0.000 0.000; C 0.230 0.130 -1.970; H 0.408 -0.853 -2.424; H -0.657 0.555 -2.455; H 1.081 0.768 -2.239"}}, {"species": "H2", "spin_in_ωB97M-V": "singlet", "in_PBE0-D3(BJ)": {"bond_lengths_Å": {"H–H": [0.74]}, "atoms_Å": "H 0.000 0.000 0.000; H -0.017 0.678 -0.309"}}, {"species": "AlH(CH2)", "spin_in_ωB97M-V": "singlet", "in_PBE0-D3(BJ)": {"ligands": [{"ligand": "CH2", "count": 1, "distances_Å": {"Al–C": [1.781]}, "summed_bond_order": 1.85, "intrinsic_charge_e": -0.58}, {"ligand": "H", "count": 1, "distances_Å": {"Al–H": [1.571]}, "summed_bond_order": 0.94, "intrinsic_charge_e": -0.18}], "centre's_charge_e": {"intrinsic": 0.76, "Bader": 2.0}, "atoms_Å": "Al 0.000 0.000 0.000; C -0.327 0.865 -1.522; H -1.303 1.282 -1.751; H 0.470 1.206 -2.176; H 0.248 -0.969 1.212"}}, {"species": "AlH", "spin_in_ωB97M-V": "singlet", "in_PBE0-D3(BJ)": {"ligands": [{"ligand": "H", "count": 1, "distances_Å": {"Al–H": [1.665]}, "summed_bond_order": 0.94, "intrinsic_charge_e": -0.26}], "centre's_charge_e": {"intrinsic": 0.26, "Bader": 0.78}, "atoms_Å": "Al 0.000 0.000 0.000; H 0.126 -0.850 1.426"}}, {"species": "CH4", "spin_in_ωB97M-V": "singlet", "in_PBE0-D3(BJ)": {"bond_lengths_Å": {"C–H": [1.09]}, "atoms_Å": "C 0.000 0.000 0.000; H 0.445 -0.873 -0.475; H -1.022 0.125 -0.354; H -0.004 -0.137 1.080; H 0.582 0.885 -0.251"}}], "relaxed_again_in_plane_waves": {"method": "From the same search, relaxed in rev-vdW-DF2 with the spin held, and with vibrations by finite differences. Its entropy is harmonic, at 1 bar, with softer modes raised to 50 cm⁻¹.", "species": [{"species": "AlH2(CH3)", "in_rev-vdW-DF2": {"spin": "singlet", "entropy_at_298_K_J_per_mol_K": 272, "wavenumbers_cm⁻¹_(imaginary_as_negative)": "-31 400 449 619 689 734 784 1188 1400 1404 1862 1867 2929 2990 3024"}}]}, "run_times": ["search over shapes, conformers and spins, with the learned potential OrbMol-v2, 9 runs (2 to 7 atoms): 10 to 35 s each on 4 vCPUs (AMD EPYC, Intel Xeon).", "rev-vdW-DF2 relaxations and vibrations in plane waves, in the DFT code (7 atoms): 391 s on 8 vCPUs (AMD EPYC).", "single points in four functionals in plane waves, in the DFT code, 14 runs (1 to 7 atoms): 44 to 239 s each on 8 vCPUs (AMD EPYC).", "PBE0-D3(BJ) relaxations and vibrations, in the DFT code, 10 runs (1 to 7 atoms): 3 to 46 s each on 4 vCPUs (AMD EPYC).", "single points in four functionals, with PBE0's charges and bond orders, in the DFT code, 13 runs (1 to 7 atoms): 4 to 48 s each on 4 vCPUs (AMD EPYC).", "survey of the ways to fall apart, with the learned potential OrbMol-v2 (7 atoms): 22 s on 4 vCPUs (Intel Xeon).", "CCSD(T) in a triple-zeta basis, and MP2 in a quadruple-zeta one, in the DFT code, 13 runs (1 to 7 atoms): 2 to 13 s each on 4 vCPUs (AMD EPYC).", "search for a saddle point, with the learned potential OrbMol-v2, 3 runs (7 atoms): 70 to 100 s each on 4 vCPUs (AMD EPYC).", "PBE0-D3(BJ) saddle search and vibrations, in the DFT code, 3 runs (7 atoms): 54 to 63 s each on 4 vCPUs (AMD EPYC)."]}